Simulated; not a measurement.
{"reaction": "Rh(MeCp)(C2H4)2 + NH3 → Rh(NH2)(C2H4)2 + MeCpH", "what": "Exchange of MeCp in bis(ethylene)(methylcyclopentadienyl)rhodium with NH3, in the gas", "ligands": {"MeCp": "methylcyclopentadienyl", "C2H4": "ethylene", "NH2": "amido"}, "about": "Each species is calculated as one uncharged molecule in vacuum, in its lowest form found, whatever its form in a real solid, liquid or vapour. Molecules are chosen to fill series, and some have never been made.", "series": ["Exchange of MeCp in M(MeCp)(C2H4)2 with NH3, in the gas", "Exchange of X in Rh(C2H4)2X with NH3, in the gas"], "method": {"program": "The DFT code, in Gaussian basis sets, with all electrons and scalar relativity (X2C).", "structures": "Shapes, conformers and spins were searched with the learned potential OrbMol-v2. The lowest few of each spin were then relaxed in PBE0-D3(BJ), which also gave the harmonic vibrations. That used x2c-TZVPPall on C and H, and the energies' basis on other atoms.", "energies": "Single points on those structures, each with a search for lower electronic states, in x2c-TZVPPall (quadruple zeta from K on) with added diffuse functions, and with no counterpoise correction. Open shells are unrestricted, and so is a singlet where that lowers it. Each species has the spin that is lowest in ωB97M-V, which is the main method. ωB97M(2) is a double hybrid. Its second-order term can fail badly for a partly filled d shell, above all in the first row.", "CCSD(T)": "On restricted Hartree–Fock orbitals, in x2c-TZVPPall, plus MP2's change on going to x2c-QZVPPall with added diffuse functions. Hf to Hg instead have cc-pwCVTZ-PP and cc-pwCVQZ-PP, with core potentials. The valence is correlated, with any shells just under it, and the rest is frozen. It isn't extrapolated to a complete basis.", "thermal_terms": "An ideal gas at 1 bar, of rigid rotors with PBE0-D3(BJ)'s unscaled harmonic vibrations. The entropy of modes under about 100 cm⁻¹ is damped by Grimme's formula. Only one conformer counts, so entropies and free energies of floppy molecules are rough. All the methods share these terms, and the spin–orbit shift.", "charges_and_bond_orders": "Intrinsic charges and spin populations come from the DFT code's own form of intrinsic atomic orbitals, and bond orders are Wiberg–Mayer indices in similar orbitals.", "spin_orbit_coupling": "Its shift is that of self-consistent two-component PBE0, in a triple-zeta basis with spin–orbit core potentials on heavy atoms. A light degenerate radical has its first-order lowering instead, and a free F, Cl or Br atom has its hydride's shift plus that lowering (an atom's from the DFT code's built-in PBE atom)."}, "check_against_measurements": "This reaction counts as unchecked, as the check had too few cases like it. On 30 measured exchange enthalpies (nearly all the mean, per ligand, of replacing all of a centre's halides, methyls or hydrides with HF or water), ωB97M-V is off by a mean of 5 kJ/mol (11%), and passes the marks that were set beforehand.", "check_of_the_search": "Of 139 random reactions that were searched again, with 2.5 times the effort and other random starts, 0 of 263 species and 2 of 32 saddles came out over 4 kJ/mol lower. The largest fall in a barrier was 41 kJ/mol (13%). The reaction enthalpies moved by a mean of 0.1 kJ/mol (0.04%). That leaves out 1 whose repeat hadn't ended.", "products_less_reactants": {"enthalpy_at_298_K_kJ_per_mol": {"ωB97M-V": 210.6, "PBE0-D3(BJ)": 204.5, "r²SCAN-D4": 196.7, "ωB97M(2)": 236.9, "CCSD(T)": 219.3}, "agreement": "The 5 values agree on its sign. They span 40 kJ/mol, or 19% of ωB97M-V's.", "its_parts_kJ_per_mol": {"ωB97M-V electronic energy": 215.7, "spin–orbit shift": -0.2, "PBE0-D3(BJ) zero-point energy": -2.4, "heating to 298 K": -2.5}, "PBE0-D3(BJ)_entropy_at_298_K_J_per_mol_K": 44, "ωB97M-V_Gibbs_energy_at_1_bar_kJ_per_mol": {"298 K": 198, "500 K": 187, "700 K": 177}, "D3(BJ)_dispersion's_part_of_PBE0's_value_kJ_per_mol": 15.9}, "barrier": {"path": "One step, in the reactant's spin, in which one molecule of the co-reactant binds to the centre, and passes a hydrogen to the leaving ligand's donor atom. No other mechanism was searched, and one may be faster. Any complex of the two reactants isn't calculated here. Where a Lewis acid meets a base such as NH3 or H2O, the barrier from their complex can be higher by 100 kJ/mol or more.", "search": "It's the lowest found in 32 tries with the learned potential OrbMol-v2, refined in PBE0-D3(BJ). Only the potential's own saddle, which lies close by, was followed downhill to both sides.", "check_against_measurements": "This kind of step is unchecked, as the check had no such case. A check on 9 measured activation energies (of β-hydride elimination from alkyls of B, Al and Ga, and of the decay of SiH4, Si2H6 and GeH4) missed its marks, as only 5 gave a saddle in PBE0. With ωB97M-V added for such saddles, 9 of the same cases give one, and ωB97M-V is off by a mean of 10 kJ/mol (6.3%), and most on Si2H6, whose saddle lies under its products. Its changes between like molecules are 83% off, and too few are clear for a verdict.", "notes": ["In enthalpy the saddle lies below the separate products, so parting those takes more than this barrier."], "from_the_separate_reactants_to_the_saddle_without_tunnelling": {"enthalpy_at_298_K_kJ_per_mol": {"ωB97M-V": 165.9, "PBE0-D3(BJ)": 154.3, "r²SCAN-D4": 137.7, "ωB97M(2)": 175.5, "CCSD(T)": 167.1}, "agreement": "The 5 values agree on its sign. They span 38 kJ/mol, or 23% of ωB97M-V's.", "its_parts_kJ_per_mol": {"ωB97M-V electronic energy": 171.0, "spin–orbit shift": -0.1, "PBE0-D3(BJ) zero-point energy": 0.1, "heating to 298 K": -5.1}, "PBE0-D3(BJ)_entropy_at_298_K_J_per_mol_K": -162, "ωB97M-V_Gibbs_energy_at_1_bar_kJ_per_mol": {"298 K": 214, "500 K": 247, "700 K": 280}, "D3(BJ)_dispersion's_part_of_PBE0's_value_kJ_per_mol": -13.0}, "saddle_in_PBE0-D3(BJ)": {"imaginary_wavenumber_cm⁻¹": 376, "breaking": [{"bond": "N–H", "length_Å": 1.647, "order": 0.21}, {"bond": "Rh–C", "length_Å": 3.353, "order": 0.02}], "forming": [{"bond": "C–H", "length_Å": 1.186, "order": 0.64}, {"bond": "Rh–N", "length_Å": 2.022, "order": 0.58}], "moving_hydrogen's_intrinsic_charge_e": 0.24, "centre's_intrinsic_charge_e": 0.65, "atoms_Å": "Rh 0.000 0.000 0.000; C 0.733 1.947 2.629; C 0.365 0.529 2.691; C -0.781 -0.009 3.470; C 1.299 -0.183 1.968; C 2.349 0.734 1.539; C 2.053 1.975 1.988; H 0.511 2.585 3.481; H -0.957 -1.062 3.248; H -1.703 0.541 3.263; H -0.593 0.087 4.544; H 1.390 -1.260 1.991; H 3.211 0.459 0.949; H 2.613 2.877 1.782; C 0.256 -2.125 -0.193; C 1.412 -1.508 -0.639; H -0.449 -2.535 -0.905; H 0.201 -2.569 0.795; H 1.605 -1.403 -1.699; H 2.294 -1.458 -0.015; C -0.586 0.199 -1.989; C -1.679 -0.250 -1.235; H -0.061 -0.489 -2.643; H -0.519 1.239 -2.294; H -2.459 0.444 -0.944; H -2.002 -1.282 -1.289; N -0.780 1.826 0.379; H 0.057 2.292 1.719; H -1.033 2.338 -0.463; H -1.650 1.740 0.899"}}, "rates": {"method": "Transition-state theory for this one path, with no tunnelling or recrossing, for a free precursor molecule in 100 Pa of the co-reactant. It's capped where the step or its reverse would outrun the collisions of hard spheres 5 Å across. Where the two bind by over about 90 kJ/mol, most of the precursor can be held as their complex, and reacts more slowly than this. It's the forward rate alone, in the high-pressure limit, so a small molecule at a reactor's pressure can be far slower, and a surface far faster. The rates aren't checked against measurements, and an error of 10 kJ/mol changes one 8-fold at 300 °C. The methods share their entropies, whose error can be tenfold too, and isn't in the spread.", "200 °C": {"log10_of_the_rate_per_s": {"ωB97M-V": -16.8, "PBE0-D3(BJ)": -15.5, "r²SCAN-D4": -13.7, "ωB97M(2)": -17.9, "CCSD(T)": -16.9}, "spread_across_methods_in_powers_of_ten": 4.2, "in_ωB97M-V": {"set_by": "the saddle", "ΔH_kJ_per_mol": 166, "log10_of_the_prefactor_of_exp(−ΔH/RT)_per_s": 1.5}}, "300 °C": {"log10_of_the_rate_per_s": {"ωB97M-V": -13.5, "PBE0-D3(BJ)": -12.5, "r²SCAN-D4": -11.0, "ωB97M(2)": -14.4, "CCSD(T)": -13.6}, "spread_across_methods_in_powers_of_ten": 3.4, "in_ωB97M-V": {"set_by": "the saddle", "ΔH_kJ_per_mol": 166, "log10_of_the_prefactor_of_exp(−ΔH/RT)_per_s": 1.6}}, "400 °C": {"log10_of_the_rate_per_s": {"ωB97M-V": -11.2, "PBE0-D3(BJ)": -10.3, "r²SCAN-D4": -9.0, "ωB97M(2)": -12.0, "CCSD(T)": -11.3}, "spread_across_methods_in_powers_of_ten": 2.9, "in_ωB97M-V": {"set_by": "the saddle", "ΔH_kJ_per_mol": 167, "log10_of_the_prefactor_of_exp(−ΔH/RT)_per_s": 1.7}}}, "species": [{"species": "Rh(MeCp)(C2H4)2", "name": "bis(ethylene)(methylcyclopentadienyl)rhodium", "formula": "C10H15Rh", "spin": "singlet", "spins_tried": ["singlet", "triplet"], "starts_relaxed": {"by the learned potential": 38, "by DFT, until clearly higher": 6}, "in_PBE0-D3(BJ)": {"bonds_to_the_centre": [{"ligand": "MeCp", "count": 1, "binds": "by 5 of its 5 possible donor atoms", "distances_Å": {"Rh–C": [2.196, 2.237, 2.239, 2.259, 2.263]}, "sum_of_those_bonds'_orders": 1.09, "ligand's_intrinsic_charge_e": -0.33}, {"ligand": "C2H4", "count": 2, "binds": "by 2 of its 2 possible donor atoms", "distances_Å": {"Rh–C": [2.106, 2.11]}, "sum_of_those_bonds'_orders": 1.06, "ligand's_intrinsic_charge_e": -0.21}], "angles_degrees": {"C2H4–Rh–C2H4": [95], "C2H4–Rh–MeCp": [132, 133]}, "centre's_charge_e": {"intrinsic": 0.75, "Bader": 0.51}, "dipole_moment_D": 1.15, "highest_filled_level_eV": -5.66, "orbital_gap_eV": 5.29, "zero_point_energy_kJ_per_mol": 580.4, "entropy_at_298_K_J_per_mol_K": 452, "strongest_harmonic_infrared_bands_[cm⁻¹,km/mol]": [[816, 52], [1242, 30], [3047, 28], [3133, 58], [3228, 47]], "atoms_Å": "Rh 0.000 0.000 0.000; C -0.129 1.518 1.641; C 0.194 0.260 2.214; C -0.588 -0.469 3.251; C 1.478 -0.130 1.708; C 1.927 0.855 0.812; C 0.912 1.858 0.734; H -1.015 2.098 1.847; H -0.534 -1.549 3.106; H -1.637 -0.176 3.232; H -0.198 -0.253 4.249; H 2.001 -1.037 1.971; H 2.854 0.844 0.261; H 0.960 2.754 0.134; C -1.585 -1.386 0.047; C -0.386 -2.059 -0.254; H -2.325 -1.227 -0.727; H -1.997 -1.434 1.049; H -0.200 -2.418 -1.259; H 0.126 -2.624 0.518; C -0.847 0.793 -1.758; C 0.349 0.121 -2.076; H -0.862 1.876 -1.700; H -1.801 0.352 -2.016; H 0.316 -0.837 -2.581; H 1.256 0.687 -2.259"}}, {"species": "NH3", "name": "ammonia", "formula": "H3N", "smiles": "N", "spin": "singlet"}, {"species": "Rh(NH2)(C2H4)2", "name": "amidobis(ethylene)rhodium", "formula": "C4H10NRh", "spin": "singlet", "spins_tried": ["singlet", "triplet"], "starts_relaxed": {"by the learned potential": 38, "by DFT, until clearly higher": 5}, "in_PBE0-D3(BJ)": {"bonds_to_the_centre": [{"ligand": "NH2", "count": 1, "distances_Å": {"Rh–N": 1.923}, "bond_order": 0.76, "relaxed_force_constant_N_per_m": 293, "ligand's_intrinsic_charge_e": -0.38}, {"ligand": "C2H4", "count": 1, "binds": "by 2 of its 2 possible donor atoms", "distances_Å": {"Rh–C": [2.116, 2.14]}, "sum_of_those_bonds'_orders": 0.97, "ligand's_intrinsic_charge_e": -0.24}, {"ligand": "C2H4", "count": 1, "binds": "by 2 of its 2 possible donor atoms", "distances_Å": {"Rh–C": [2.044, 2.077]}, "sum_of_those_bonds'_orders": 1.29, "ligand's_intrinsic_charge_e": -0.05}], "angles_degrees": {"C2H4–Rh–C2H4": [99], "C2H4–Rh–N": [93, 166]}, "centre's_charge_e": {"intrinsic": 0.68, "Bader": 0.6}, "dipole_moment_D": 0.91, "highest_filled_level_eV": -6.09, "orbital_gap_eV": 4.56, "zero_point_energy_kJ_per_mol": 351.9, "entropy_at_298_K_J_per_mol_K": 375, "strongest_harmonic_infrared_bands_[cm⁻¹,km/mol]": [[328, 23], [460, 19], [610, 88], [634, 72], [1270, 48]], "atoms_Å": "Rh 0.000 0.000 0.000; N 1.455 -0.433 1.181; H 1.352 -1.051 1.979; H 2.345 -0.659 0.747; C -1.355 1.445 -0.744; C -1.373 0.352 -1.604; H -2.162 1.617 -0.040; H -0.769 2.328 -0.991; H -0.813 0.371 -2.535; H -2.211 -0.336 -1.596; C -0.737 -1.942 0.017; C -1.335 -1.158 1.028; H -1.283 -2.200 -0.882; H 0.054 -2.634 0.282; H -1.025 -1.275 2.062; H -2.351 -0.793 0.907"}}, {"species": "MeCpH", "name": "1-methylcyclopentadiene", "formula": "C6H8", "smiles": "CC1=CC=CC1", "spin": "singlet"}], "run_times": ["search over shapes, conformers and spins, with the learned potential OrbMol-v2, 4 runs (4 to 26 atoms): 11 to 200 s each on 4 vCPUs (AMD EPYC).", "PBE0-D3(BJ) relaxations and vibrations, in the DFT code (26 atoms): 519 s on 16 vCPUs (AMD EPYC).", "single points in four functionals, with PBE0's charges and bond orders, in the DFT code, 2 runs (26 to 30 atoms): 293 to 339 s each on 16 vCPUs (AMD EPYC).", "PBE0-D3(BJ) relaxations and vibrations, in the DFT code, 2 runs (4 to 14 atoms): 7 to 38 s each on 4 vCPUs (AMD EPYC).", "single points in four functionals, with PBE0's charges and bond orders, in the DFT code, 2 runs (4 to 14 atoms): 15 to 54 s each on 4 vCPUs (AMD EPYC).", "PBE0-D3(BJ) relaxations and vibrations, in the DFT code (16 atoms): 394 s on 8 vCPUs (AMD EPYC).", "single points in four functionals, with PBE0's charges and bond orders, in the DFT code (16 atoms): 221 s on 8 vCPUs (AMD EPYC).", "PBE0 single points without and with spin–orbit coupling, in the DFT code, 2 runs (26 to 30 atoms): 21 to 23 s each on 8 vCPUs (AMD EPYC).", "CCSD(T) in a triple-zeta basis, and MP2 in a quadruple-zeta one, in the DFT code, 2 runs (26 to 30 atoms): 44 to 71 s each on one H200.", "PBE0 single points without and with spin–orbit coupling, in the DFT code, 3 runs (4 to 16 atoms): 3 to 18 s each on 4 vCPUs (AMD EPYC).", "CCSD(T) in a triple-zeta basis, and MP2 in a quadruple-zeta one, in the DFT code (4 atoms): 3 s on 4 vCPUs (AMD EPYC).", "CCSD(T) in a triple-zeta basis, and MP2 in a quadruple-zeta one, in the DFT code, 2 runs (14 to 16 atoms): 27 to 248 s each on 16 vCPUs (AMD EPYC).", "search for the saddle point, with the learned potential OrbMol-v2 (30 atoms): 1,142 s on 4 vCPUs (AMD EPYC).", "PBE0-D3(BJ) saddle search and vibrations, in the DFT code (30 atoms): 233 s on 16 vCPUs (AMD EPYC)."]}